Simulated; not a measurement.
{"formula": "TiVFeRu", "space_group": "P4mm", "property": "electric field gradients and quadrupole couplings", "method": {"name": "r²SCAN", "program": "dft", "known_error": "In our tests on 74 crystals, none a known magnet or with a U, 83 quadrupole couplings lay typically 10% from the measured ones, but small ones can be far off, and in four salts with nearly degenerate d orbitals Fe's Mössbauer splittings were mostly 1.6 to 3 times too large."}, "notes": ["The gradients are for atoms at rest. Vzz is the tensor's principal value of largest size. A coupling is the size of eQVzz/h, for the isotope's tabulated quadrupole moment Q (Stone, IAEA, INDC(NDS)-0833, 2021).", "The gradients are those of the magnetic state, whose order, uneven filling of the orbitals or slight distortion can give a site a gradient or an asymmetry that the structure's symmetry forbids. Where it makes a site's atoms differ, the largest is given. An NQR line leaves out the hyperfine field of that order, which would split it.", "The remaining notes are on the crystal's structure and ground state.", "r²SCAN puts the magnetic metals Cr, Fe and Co too low in energy beside many of their compounds, so one that has been made can seem unstable, most of all where that element is among its competing phases.", "r²SCAN can give a metal moments that are too large, or that the real one lacks, and can choose the wrong order."], "caution": "Some of these results are doubtful; see the notes after them.", "structure": {"cell": {"a": 2.992, "c": 5.971}, "sites": [["Ti", "1a", 0, 0, 0], ["V", "1a", 0, 0, 0.4851], ["Fe", "1b", 0.5, 0.5, 0.254], ["Ru", "1b", 0.5, 0.5, 0.7363]], "relaxed_in": "r²SCAN", "starting_structure": "a calculated one from the Alexandria database"}, "values": {"sites": {"Ti": {"Vzz_1e21_V_per_m2": 0.4, "asymmetry": 0.0, "isotope": "49Ti", "quadrupole_coupling_size_MHz": 2.38, "highest_NQR_line_MHz": 0.51}, "V": {"Vzz_1e21_V_per_m2": -0.03}, "Fe": {"Vzz_1e21_V_per_m2": 0.51, "asymmetry": 0.0}, "Ru": {"Vzz_1e21_V_per_m2": 1.69, "asymmetry": 0.0, "isotope": "101Ru", "quadrupole_coupling_size_MHz": 18.8, "highest_NQR_line_MHz": 5.64}}}, "ground_state": {"method": "r²SCAN", "program": "dft", "energy_above_hull_meV_per_atom": 124, "magnetic_order": "ferrimagnetic"}, "notes_on_the_results": {"notes": ["By Löwdin's projections, V's d orbitals hold 3.87 electrons, and dxy + dx²−y² − (dxz + dyz)/2 − dz² is −0.01, with z along the axis of Vzz. These counts move charge from anions to cations, so they compare only between sites with like neighbours, and to about 0.03 electron. A positive imbalance makes Vzz more positive, but uneven p orbitals, which aren't counted, often outweigh it.", "At Ti, Fe and Ru, a coarser mesh of k-points may change the gradient by up to a quarter, or by 0.04 × 10²¹ V/m² where it is small.", "At V the asymmetry comes out as 0.00, with Vzz along c, and 51V's coupling and highest NQR line as 0.032 and 0.007 MHz. Only Vzz is given as a value, and it shows only that the gradient is near zero, since in a metal so small a one may be mostly the k-mesh's noise."]}, "run_times": {"this_property": ["r²SCAN single point with electric field gradients, 2 runs (4 atoms, spin-polarised): 49 s (7,200 k-points) and 96 s (18,772 k-points) on 16 vCPUs (AMD EPYC).", "r²SCAN single point (4 atoms, 3,872 k-points, spin-polarised): 3.1 min on 4 vCPUs (Intel Xeon).", "Together these used 51 vCPU-minutes."]}}